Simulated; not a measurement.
{"property": "hyperfine couplings of a paramagnetic defect, as ESR and ENDOR would see them", "host": "bixbyite In₂O₃", "formula": "In2O3", "defect": "Hf on a site of In next to Mg on a site of In", "symbol": "Hf_In–Mg_In", "charge": 1, "spin_S": "1/2", "lies_on": "site 1 of In's 2 kinds (6 O at a mean 2.18 Å in the crystal) and site 2 of In's 2 kinds (6 O at a mean 2.19 Å in the crystal)", "method": "Every coupling is calculated by DFT, and not measured, in the plane-wave PAW program VASP 6.6.1 (a patched build), with the tensors as in Szász, Hornos, Marsman and Gali (Phys. Rev. B 88, 075202). Each is under its method's name: the screened hybrid HSE06; DD-PBE0, an unscreened hybrid with a share of 1/ε∞ = 0.232 of exact exchange (with ε∞ from r²SCAN in our DFT code); the meta-GGA r²SCAN; or the GGA PBEsol. With less exact exchange a trapped carrier tends to spread further. The cell has 160 sites, on r²SCAN's lattice from our DFT code, with the Γ point alone, a cutoff of 405 eV and the PAW files Hf_sv, In_d, Mg_pv and O. The starting structure and the spin came from an earlier search over sites, shapes and spins, in r²SCAN and HSE06 in our DFT code. HSE06 relaxed it at that spin, aiming at forces under 0.05 eV/Å. Each method was then made self-consistent at that one structure and spin, from HSE06's orbitals. The contact term includes VASP's perturbative term for the core's polarisation at O, which VASP finds with a GGA's potential in every method. It leaves out the frozen core's polarisation at Hf, In and Mg. No quadrupole coupling is given for Hf, as the field gradient there depends too much on the PAW file or on spin–orbit coupling. The calculation is scalar-relativistic, with no spin–orbit coupling, and so has no g shift and no orbital term. It has no vibrations either. Nuclear spins, moments and abundances are from EasySpin's table, after Stone (IAEA INDC(NDS)-0658 and 0650).", "lab_check": "For nuclei other than transition-metal guests' own, the method passed its check against 73 measured couplings of 45 centres: HSE06's median error in a coupling's size was 7%, with 65 within 30%. DD-PBE0's was 7%, r²SCAN's 10% and PBEsol's 19%. HSE06's median error in 16 measured quadrupole couplings' sizes was 8%, and 58 of 71 centres had the point group of their source's model. Signs weren't checked, and many of the measured values were read from abstracts or from others' tables. Another 8 measured centres have no finished calculation.", "known_error": "In tests in HSE06 on a few centres, the largest coupling of the atom with the most spin changed by up to 7% in a cell twice as large (5 centres, in SiC, AlN, Si₃N₄ and HfO₂), by up to 3% with a higher cutoff and finer grids (9 centres), and by under 1% when relaxed further (10). In the first two of those tests, weaker couplings changed by up to 11% and 6%. All of those were at the Γ point. For five more centres in smaller cells of InGaZnO₄, In₂O₃ and ZnO, three of them at a mean-value point, the higher cutoff and finer grids changed none by over 4%. In narrower gaps the spin reaches further, and the errors are larger: for Se⁺ in Si, in PBEsol, 512 sites on a mesh changed the nearest Si's coupling by about 20%, and a weaker one by over a factor of two. Each PAW file was tested on a few small radicals or free ions, against all-electron X2C in PySCF in the same functional, with the coupling's operator by our own code. Each isotope below has VASP's error in a for the worst test with s-like spin, and for the worst with pure p or d spin, whose a comes from polarisation alone, where there was such a test. Those errors are percentages of the all-electron HSE06 value, and a positive one lies on the side away from zero. With p or d spin, much of r²SCAN's and PBEsol's difference from HSE06 in a is this error in the core's treatment, so b and the atoms' spins compare the functionals more fairly. The field gradients weren't tested in that way. Quadrupole couplings of B, Zn, Ga, Ge and In may be somewhat off. Searching 61 defects again, with three times the random moves, found a lower state at 7 of their 183 stable charges (4%).", "definitions": "Couplings are for H = S·A·I, with the state's whole spin S, and include the sign of the isotope's magnetic moment. The isotropic part a is the contact term. The axial part b is half of the dipolar principal value of largest size, so an axial tensor has a + 2b along its axis and a − b across it. At g = 2, 28.0 MHz splits a line by 1 mT. Vzz is the electric field gradient's principal value of largest size, and η is |Vxx − Vyy|/|Vzz|. In the methods other than HSE06, b and Vzz are from the principal values whose axes lie nearest to HSE06's. An atom's spin is the net spin, in electrons, of all the space that is nearer to it than to any other atom, so a vacancy's is shared among its neighbours. The parts by angular momentum are those within its PAW sphere, which misses much of a diffuse orbital and can take in some of a neighbour's. Places are in Å from the defect's middle. They and the axes are in the Cartesian frame of the primitive cell below. A small v is a vacancy.", "structure_in_HSE06": {"in_words": "One Hf lies on a 6-fold site of In, with 6 O at 2.04 to 2.18 Å. One Mg lies on a 6-fold site of In, with 6 O at 2.12 to 2.20 Å. Those two atoms are 3.25 Å apart.", "atoms_as_element_x_y_z_spin": ["Hf 1.07 0.02 -1.23 0.00", "Mg -1.07 -0.02 1.23 0.00", "O 0.39 1.29 0.23 0.00", "O 2.60 -0.88 -0.19 0.00", "O 2.59 0.94 -2.32 0.00", "O 0.39 -1.25 -2.76 0.00", "O -0.10 -1.36 -0.10 0.00", "O -2.49 -1.21 2.25 0.06", "O 0.24 -0.92 2.67 0.00", "O -2.42 0.99 -0.13 0.00", "O -0.09 1.42 -2.43 0.00", "O -1.87 1.56 2.49 0.78"]}, "spin_on_all_atoms_by_element": {"HSE06": {"Hf": 0.0, "In": -0.03, "Mg": 0.0, "O": 1.03}, "DD-PBE0": {"Hf": 0.0, "In": -0.03, "Mg": 0.0, "O": 1.03}, "r²SCAN": {"Hf": 0.0, "In": -0.03, "Mg": -0.01, "O": 1.03}, "PBEsol": {"Hf": 0.0, "In": -0.01, "Mg": 0.0, "O": 1.02}}, "isotopes": {"²⁵Mg": {"I": "5/2", "γ/2π_MHz/T": -2.608, "Q_barn": 0.199, "natural_abundance_percent": 10.0, "tests_on_radicals": {"with s-like spin": {"all_electron_a_in_HSE06_MHz": -177, "VASP's_error_percent": {"HSE06": 0, "r²SCAN": -6, "PBEsol": 0}}, "VASP's_error_in_b_in_HSE06_percent": 1}}, "¹⁷⁷Hf": {"I": "7/2", "γ/2π_MHz/T": 1.728, "Q_barn": 3.37, "natural_abundance_percent": 18.6, "tests_on_radicals": {"with pure d spin": "none", "with s-like spin": {"all_electron_a_in_HSE06_MHz": 511, "VASP's_error_percent": {"HSE06": 10, "r²SCAN": 10, "PBEsol": 12}}, "VASP's_error_in_b_in_HSE06_percent": -7}}, "¹⁷O": {"I": "5/2", "γ/2π_MHz/T": -5.774, "Q_barn": -0.0256, "natural_abundance_percent": 0.038, "tests_on_radicals": {"with s-like spin": {"all_electron_a_in_HSE06_MHz": -275, "VASP's_error_percent": {"HSE06": 3, "r²SCAN": 15, "PBEsol": 6}}, "with pure p spin": {"all_electron_a_in_HSE06_MHz": -58.8, "VASP's_error_percent": {"HSE06": 5, "r²SCAN": 69, "PBEsol": 19}}, "VASP's_error_in_b_in_HSE06_percent": 2}}, "¹¹⁵In": {"I": "9/2", "γ/2π_MHz/T": 9.386, "Q_barn": 0.77, "natural_abundance_percent": 95.71, "tests_on_radicals": {"with s-like spin": {"all_electron_a_in_HSE06_MHz": 3007, "VASP's_error_percent": {"HSE06": -3, "r²SCAN": 0, "PBEsol": 1}}, "with pure p spin": {"all_electron_a_in_HSE06_MHz": -489, "VASP's_error_percent": {"HSE06": -3, "r²SCAN": 2, "PBEsol": -2}}, "VASP's_error_in_b_in_HSE06_percent": 0}}}, "about_the_shells": "No symmetry was imposed on the runs. The approximate point group has those of the crystal's operations that keep the nearby atoms within 0.07 Å (0.2 Å in a flexible network, if its bonds match), and the main spins and their couplings within 15%, in HSE06 or on a mesh if one was run. Spins and tensors are averaged over it, since the supercell and its k-point often have less symmetry than the defect. Where they split like nuclei by more than that, the group found is too low. A shell is the nuclei of one element that lie about as far from the defect's middle and whose principal values match within about 5% of the largest, by symmetry or by chance. Its values are their mean, and its place, neighbours and axis are those of one of them. Only the defect's own atoms, those with the most spin and the most strongly coupled are given, and none that lies nearly as close to the defect's image in the next cell. The values are for one frozen structure, whose spin can be gathered on fewer atoms than ESR finds. A real centre that hops or tunnels between like distortions shows their average, and one on another of the host's sites may differ.", "approximate_point_group": "C1", "shells": [{"nucleus": "²⁵Mg", "count": 1, "role": "the defect's own", "place_Å": "-1.07 -0.02 1.23", "from_the_nearest_atom_with_the_most_spin_Å": 2.18, "neighbours": "6 O at 2.12 to 2.20 Å", "spin_on_each_atom": {"HSE06": -0.004, "DD-PBE0": -0.004, "r²SCAN": -0.005, "PBEsol": -0.003}, "spin_in_its_sphere_in_HSE06": {"s": -0.001, "p": -0.001}, "isotropic_a_MHz": {"HSE06": 2.02, "DD-PBE0": 1.99, "r²SCAN": 1.91, "PBEsol": 1.78}, "axial_b_MHz": {"HSE06": -0.23, "DD-PBE0": -0.23, "r²SCAN": -0.17, "PBEsol": -0.15}, "principal_values_in_HSE06_MHz": [2.25, 2.25, 1.57], "axis_of_b_in_HSE06": "-0.40 0.73 0.56", "quadrupole_coupling_eQVzz/h_MHz": {"HSE06": 6.24, "DD-PBE0": 6.18, "r²SCAN": 5.69, "PBEsol": 5.52}, "η_in_HSE06": 0.21}, {"nucleus": "¹⁷⁷Hf", "count": 1, "role": "the defect's own", "place_Å": "1.07 0.02 -1.23", "from_the_nearest_atom_with_the_most_spin_Å": 4.98, "neighbours": "6 O at 2.04 to 2.18 Å", "spin_on_each_atom": {"HSE06": 0.0, "DD-PBE0": 0.0, "r²SCAN": 0.0, "PBEsol": 0.0}, "isotropic_a_MHz": {"HSE06": -0.04, "DD-PBE0": 0.0, "r²SCAN": -0.1, "PBEsol": 0.06}, "axial_b_MHz": {"HSE06": 0.07, "DD-PBE0": 0.07, "r²SCAN": 0.07, "PBEsol": 0.06}, "principal_values_in_HSE06_MHz": [-0.11, -0.1, 0.1], "axis_of_b_in_HSE06": "-0.35 0.57 0.74"}, {"nucleus": "¹⁷O", "count": 1, "role": "the one with the most spin in HSE06", "place_Å": "-1.87 1.56 2.49", "neighbours": "1 Mg at 2.18 Å and 2 In at 2.19 to 2.29 Å", "spin_on_each_atom": {"HSE06": 0.783, "DD-PBE0": 0.774, "r²SCAN": 0.661, "PBEsol": 0.519}, "spin_in_its_sphere_in_HSE06": {"s": 0.011, "p": 0.634}, "isotropic_a_MHz": {"HSE06": -43.4, "DD-PBE0": -41.7, "r²SCAN": -80.0, "PBEsol": -21.8}, "core's_part_of_a_in_HSE06_MHz": 100, "axial_b_MHz": {"HSE06": -117, "DD-PBE0": -116, "r²SCAN": -100.0, "PBEsol": -76.1}, "principal_values_in_HSE06_MHz": [-276, 74.0, 72.3], "axis_of_b_in_HSE06": "0.61 0.72 -0.33", "quadrupole_coupling_eQVzz/h_MHz": {"HSE06": -13.7, "DD-PBE0": -13.6, "r²SCAN": -11.3, "PBEsol": -8.21}, "η_in_HSE06": 0.14}, {"nucleus": "¹¹⁵In", "count": 1, "place_Å": "-3.33 -0.07 3.85", "from_the_nearest_atom_with_the_most_spin_Å": 2.58, "neighbours": "5 O at 2.09 to 2.19 Å", "spin_on_each_atom": {"HSE06": -0.005, "DD-PBE0": -0.005, "r²SCAN": -0.005, "PBEsol": -0.001}, "spin_in_its_sphere_in_HSE06": {"s": -0.009, "p": -0.008, "d": 0.007}, "isotropic_a_MHz": {"HSE06": -215, "DD-PBE0": -210, "r²SCAN": -200, "PBEsol": -123}, "axial_b_MHz": {"HSE06": 1.7, "DD-PBE0": 1.68, "r²SCAN": 1.55, "PBEsol": 1.29}, "principal_values_in_HSE06_MHz": [-218, -216, -212], "axis_of_b_in_HSE06": "0.61 0.75 0.26", "quadrupole_coupling_eQVzz/h_MHz": {"HSE06": 148, "DD-PBE0": 147, "r²SCAN": 135, "PBEsol": 130}, "η_in_HSE06": 0.57}, {"nucleus": "¹¹⁵In", "count": 1, "place_Å": "-1.07 2.58 4.25", "from_the_nearest_atom_with_the_most_spin_Å": 2.19, "neighbours": "6 O at 2.13 to 2.19 Å", "spin_on_each_atom": {"HSE06": -0.01, "DD-PBE0": -0.009, "r²SCAN": -0.009, "PBEsol": -0.006}, "spin_in_its_sphere_in_HSE06": {"s": -0.006, "p": -0.007, "d": 0.001}, "isotropic_a_MHz": {"HSE06": -160, "DD-PBE0": -159, "r²SCAN": -164, "PBEsol": -133}, "axial_b_MHz": {"HSE06": -4.02, "DD-PBE0": -4.02, "r²SCAN": -3.8, "PBEsol": -2.2}, "principal_values_in_HSE06_MHz": [-168, -157, -156], "axis_of_b_in_HSE06": "-0.01 -0.01 1.00", "quadrupole_coupling_eQVzz/h_MHz": {"HSE06": -92.8, "DD-PBE0": -92.2, "r²SCAN": -83.5, "PBEsol": -83.8}, "η_in_HSE06": 0.22}, {"nucleus": "¹¹⁵In", "count": 1, "place_Å": "1.10 5.11 3.83", "from_the_nearest_atom_with_the_most_spin_Å": 4.82, "neighbours": "6 O at 2.12 to 2.32 Å", "spin_on_each_atom": {"HSE06": 0.0, "DD-PBE0": 0.0, "r²SCAN": 0.0, "PBEsol": 0.002}, "spin_in_its_sphere_in_HSE06": {"s": -0.002, "p": -0.001, "d": 0.002}, "isotropic_a_MHz": {"HSE06": -56.0, "DD-PBE0": -56.3, "r²SCAN": -80.6, "PBEsol": -73.8}, "axial_b_MHz": {"HSE06": 1.43, "DD-PBE0": 1.54, "r²SCAN": 2.01, "PBEsol": 2.71}, "principal_values_in_HSE06_MHz": [-57.6, -57.2, -53.1], "axis_of_b_in_HSE06": "0.66 0.58 0.48", "quadrupole_coupling_eQVzz/h_MHz": {"HSE06": -93.0, "DD-PBE0": -93.0, "r²SCAN": -89.3, "PBEsol": -90.8}, "η_in_HSE06": 0.76}, {"nucleus": "¹⁷O", "count": 1, "place_Å": "-0.17 3.60 2.60", "from_the_nearest_atom_with_the_most_spin_Å": 2.66, "neighbours": "4 In at 2.13 to 2.32 Å", "spin_on_each_atom": {"HSE06": 0.115, "DD-PBE0": 0.12, "r²SCAN": 0.156, "PBEsol": 0.172}, "spin_in_its_sphere_in_HSE06": {"s": 0.003, "p": 0.107}, "isotropic_a_MHz": {"HSE06": -16.7, "DD-PBE0": -15.9, "r²SCAN": -23.9, "PBEsol": -10.0}, "core's_part_of_a_in_HSE06_MHz": 17.6, "axial_b_MHz": {"HSE06": -20.2, "DD-PBE0": -20.9, "r²SCAN": -26.2, "PBEsol": -27.2}, "principal_values_in_HSE06_MHz": [-57.2, 3.79, 3.37], "axis_of_b_in_HSE06": "0.65 0.75 0.08", "quadrupole_coupling_eQVzz/h_MHz": {"HSE06": -1.8, "DD-PBE0": -1.83, "r²SCAN": -2.09, "PBEsol": -2.14}, "η_in_HSE06": 0.44}, {"nucleus": "¹¹⁵In", "count": 1, "place_Å": "-3.66 2.23 1.21", "from_the_nearest_atom_with_the_most_spin_Å": 2.29, "neighbours": "6 O at 2.12 to 2.29 Å", "spin_on_each_atom": {"HSE06": -0.005, "DD-PBE0": -0.005, "r²SCAN": -0.005, "PBEsol": -0.004}, "spin_in_its_sphere_in_HSE06": {"s": -0.002, "p": -0.004, "d": -0.001}, "isotropic_a_MHz": {"HSE06": -49.5, "DD-PBE0": -48.6, "r²SCAN": -49.8, "PBEsol": -53.1}, "axial_b_MHz": {"HSE06": -2.26, "DD-PBE0": -2.21, "r²SCAN": -2.21, "PBEsol": -1.93}, "principal_values_in_HSE06_MHz": [-54.0, -48.1, -46.4], "axis_of_b_in_HSE06": "0.60 -0.25 0.76", "quadrupole_coupling_eQVzz/h_MHz": {"HSE06": 186, "DD-PBE0": 185, "r²SCAN": 166, "PBEsol": 154}, "η_in_HSE06": 0.51}], "agreement_between_methods": {"about": "Each is against HSE06. The overlap is 1 − Σ|s − s′|/Σ(|s| + |s′|) over all atoms, and is 1 where their spins are the same. The counts and the mean are over the shells above that have a principal value of 5 MHz or more in HSE06, and the mean is of the changes' sizes, in the principal value whose axis lies nearest to that of HSE06's largest. DD-PBE0 has nearly HSE06's share of exact exchange in this host, so their agreement is little test.", "DD-PBE0": {"overlap_of_the_atoms'_spins": 0.99, "shells_with_the_same_sign_of_a": "6 of 6", "same_strongest_shell": true, "mean_change_in_the_largest_principal_value_percent": 1}, "r²SCAN": {"overlap_of_the_atoms'_spins": 0.88, "shells_with_the_same_sign_of_a": "6 of 6", "same_strongest_shell": true, "mean_change_in_the_largest_principal_value_percent": 15}, "PBEsol": {"overlap_of_the_atoms'_spins": 0.75, "shells_with_the_same_sign_of_a": "6 of 6", "same_strongest_shell": true, "mean_change_in_the_largest_principal_value_percent": 25}}, "host_crystal": {"space_group": "Ia-3", "primitive_cell_Å": ["5.0785 5.0785 5.0785", "5.0785 -5.0785 -5.0785", "-5.0785 5.0785 -5.0785"], "supercell_matrix": [[-1, 1, 0], [-1, -1, -2], [-1, -2, -1]], "nearest_image_Å": 14.4}, "run_times": ["a rough start in PBEsol or PBEsol+U, an HSE06 relaxation, and the couplings in HSE06 and then in the three other methods, in VASP (160 atoms): 8,599 s on 32 vCPUs (Intel Xeon)."]}